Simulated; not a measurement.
{"formula": "Zr2Ni7", "space_group": "C2/m", "property": "plasma frequency and Fermi velocity", "method": {"name": "r²SCAN", "program": "The DFT code and BoltzTraP2 26.3.1", "known_error": "In our tests on 28 metals, its plasma frequencies missed the measured ones by 13% in the median and were mostly too high, most of all in the magnets Fe and FeSn, at 1.7 and 2.6 times the measured."}, "notes": ["BoltzTraP2 interpolated the bands from 4076 irreducible k-points. The sums over the Fermi surface are at 300 K, without spin–orbit coupling. The plasma frequency is Drude's, unscreened. All electrons are taken to have one mean free path λ, which isn't calculated. Correlations that make electrons heavier are left out."], "structure": {"cell": {"a": 4.648, "b": 8.157, "c": 6.24, "beta": 106.02}, "sites": [["Zr", "4i", 0.1083, 0, 0.2723], ["Ni", "2b", 0, 0.5, 0], ["Ni", "4e", 0.25, 0.25, 0], ["Ni", "8j", 0.1268, 0.3337, 0.3434]], "relaxed_in": "r²SCAN", "starting_structure": "a calculated one from the Materials Project"}, "values": {"plasma_frequency_eV": 3.23, "rms_fermi_velocity_1e5_m_per_s": 2.58, "resistivity_times_mean_free_path_1e-16_ohm_m2": 13.3, "lowest_plasma_frequency_eV": 3.08, "highest_plasma_frequency_eV": 3.45, "resistivity_times_mean_free_path_along_best_axis_1e-16_ohm_m2": 11.9, "resistivity_times_mean_free_path_along_worst_axis_1e-16_ohm_m2": 14.7}, "ground_state": {"method": "r²SCAN", "program": "dft", "energy_above_hull_meV_per_atom": 0, "magnetic_order": "none"}, "notes_on_the_results": {"notes": ["The plasma frequency is 3.45 eV at 4° from c, 3.17 at 4° from the normal to the bc plane and 3.08 along b, with a root mean square of 3.23. On their own k-mesh, these sums have 0.76 states per eV and atom at the Fermi level.", "The resistivity times λ is 11.9 × 10⁻¹⁶ Ω m² at 6° from c, 13.6 at 6° from the normal to the bc plane and 14.7 along b, with a harmonic mean of 13.3.", "The remaining notes are on the crystal's structure and ground state.", "The crystal's relaxation began in space group C2/m with 18 atoms in the primitive cell, and ended within 0.03 Å of a smaller cell in that group."]}, "run_times": {"this_property": ["r²SCAN single point with band energies, 11 runs (9 atoms, 486 k-points): from 15 s (bands at 196 k-points) to 32 s (bands at 1,019 k-points) on 16 vCPUs (AMD EPYC), summing to 4.3 min.", "BoltzTraP2, band interpolation and Boltzmann transport, 3 runs (9 atoms, 8 bands): from 4 s (196 irreducible k-points) to 8 s (1,370 irreducible k-points) on 4 vCPUs (Intel Xeon), summing to 16 s.", "BoltzTraP2, band interpolation and Boltzmann transport (9 atoms, 8 bands, 4,076 irreducible k-points): 39 s on 32 vCPUs (Intel Xeon).", "Together these used 91 vCPU-minutes."]}}